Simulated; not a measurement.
{"formula": "CrMn2Ru5", "space_group": "Cm", "property": "Bader charges", "method": {"name": "r²SCAN, with Bader's analysis of the density", "program": "our DFT code", "known_error": "In our tests on over 100 crystals, our DFT code's and VASP's mean charges of an element differed by 0.01 e in the median, and by about 0.3 e at most, in perchlorates, where our DFT code's match a calculation with all the electrons."}, "notes": ["Sites are numbered by element in the order of the structure's list, and are given only where an element's atoms differ by 0.05 e or more.", "A Bader charge is not an oxidation state: in a salt it's usually smaller, and in an alloy it also counts how the atoms share the space.", "Our own script averages the atoms' charges, and gives any maximum of the density on a bond between two like atoms of a non-metal or metalloid to those atoms.", "Electrons between the atoms, as in an electride, count as an atom's unless the density has a maximum there.", "The remaining notes are on the crystal's structure and ground state.", "r²SCAN puts the magnetic metals Cr, Fe and Co too low in energy beside many of their compounds, so one that has been made can seem unstable, most of all where that element is among its competing phases.", "r²SCAN can give a metal moments that are too large, or that the real one lacks, and can choose the wrong order."], "caution": "The crystal's structure or ground state is in some doubt; see the notes after the results.", "structure": {"cell": {"a": 8.575, "b": 5.413, "c": 6.311, "beta": 132.83}, "sites": [["Cr", "2a", 0, 0, 0], ["Mn", "2a", 0.0832, 0, 0.6657], ["Mn", "2a", 0.5043, 0, 0.0017], ["Ru", "2a", 0.5907, 0, 0.6686], ["Ru", "4b", 0.2502, 0.249, 0.4958], ["Ru", "4b", 0.3365, 0.25, 0.1674]], "relaxed_in": "r²SCAN", "starting_structure": "a calculated one from the Alexandria database"}, "values": {"mean_charges_e": {"Cr": 0.77, "Mn": 0.6, "Ru": -0.39}, "charges_of_unlike_sites_e": {"Ru1": -0.27, "Ru2": -0.41, "Ru3": -0.43}, "mean_basin_volumes_Å3": {"Cr": 10.1, "Mn": 10.5, "Ru": 15.3}}, "ground_state": {"method": "r²SCAN", "program": "our DFT code", "energy_above_hull_meV_per_atom": 77, "magnetic_order": "antiferromagnetic"}, "notes_on_the_results": {"notes": ["The remaining notes are on the crystal's structure and ground state.", "The ground state leaves out spin–orbit coupling, which is strong on Ru, and can change or remove the moments, and with them the order and any gap."]}, "run_times": {"this_property": ["Our DFT code, r²SCAN single point with Bader charges (16 atoms, 405 k-points, spin-polarised): 93 s on 16 vCPUs (AMD EPYC)."]}}